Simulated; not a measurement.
{"formula": "Cs2AgClF8", "space_group": "Immm", "property": "effective masses", "method": {"name": "r²SCAN without spin–orbit coupling or phonons, as the bare bands' conductivity masses, averaged over each edge's carriers at 300 K", "program": "The DFT code and BoltzTraP2 26.3.1"}, "notes": ["A carrier's mass is the harmonic mean over directions.", "The distance to the next band is the least at one k-point, among the states within 0.1 eV of the edge.", "A density-of-states mass gives the effective density of states at 300 K, and can lie under the conductivity mass where a band isn't parabolic.", "Values are capped at 50 mₑ. A heavier mass is only rough, and the interpolation's noise can make it far too light.", "Coordinates of k are in the reciprocal axes of the conventional cell.", "The remaining notes are on the crystal's structure and ground state.", "r²SCAN puts Cu's and Ag's filled d levels too high, so such a compound's gap is typically 1 to 2 eV too narrow, and can close."], "caution": "Some of these results are doubtful; see the notes after them.", "values": {"electron_mass_mₑ": "over 50", "electron_masses_by_direction_mₑ": {"along c": "over 50", "along b": "over 50", "along a": "over 50"}, "electron_density_of_states_mass_mₑ": 27, "effective_density_of_conduction_states_at_300_K_per_cm3": 3.5e+21, "conduction_bottom_at": "zone-boundary point k = (0, 0, 1)", "distance_to_the_next_conduction_band_eV": 2.07, "hole_mass_mₑ": 33, "hole_masses_by_direction_mₑ": {"along b": 20, "along a": 28, "along c": "over 50"}, "hole_density_of_states_mass_mₑ": 21, "effective_density_of_valence_states_at_300_K_per_cm3": 2.4e+21, "valence_top_at": "zone-boundary point k = (0.5, 0, 0.5)", "distance_to_the_next_valence_band_eV": 0.64}, "structure": {"cell": {"a": 5.349, "b": 6.53, "c": 12.6}, "sites": [["Cs", "4i", 0, 0, 0.2183], ["Ag", "2b", 0, 0.5, 0.5], ["Cl", "2d", 0.5, 0, 0.5], ["F", "4g", 0, 0.2207, 0], ["F", "4j", 0.5, 0, 0.3551], ["F", "8l", 0, 0.2989, 0.389]], "relaxed_in": "r²SCAN", "starting_structure": "a calculated one, made by putting other elements into a structure from the Materials Project or the Crystallography Open Database and relaxing it with the learned potential PET-OMat"}, "ground_state": {"method": "r²SCAN", "program": "dft", "energy_above_hull_meV_per_atom": 11, "magnetic_order": "none"}, "notes_on_the_results": {"notes": ["Electrons, whose edge lies at the zone-boundary point k = (0, 0, 1): 65 mₑ along c, 80 along b and 340 along a, with a harmonic mean of 97. Their density-of-states mass, with all bands and valleys, is 27.1 mₑ. At the edge's own wavevector, the next band lies 2.37 eV higher. Among the states within 0.1 eV of the edge, that vertical distance falls to about 2.07 eV.", "Holes, whose edge lies at the zone-boundary point k = (0.5, 0, 0.5): 19.5 mₑ along b, 27.6 along a and 350 along c, with a harmonic mean of 33.2. Their density-of-states mass, with all bands and valleys, is 21.0 mₑ. At the edge's own wavevector, the next band lies 0.78 eV lower. Among the states within 0.1 eV of the edge, that vertical distance falls to about 0.64 eV.", "The gap of these bands, 1.87 eV, is well under HSE06's with spin–orbit coupling, 3.39, so their edges may be other states than the real ones, or have other shapes."], "on_the_method": {"known_error": "We have no test on bands as narrow as its electrons' and holes', whose masses depend strongly on the functional, and whose real carriers often hop as small polarons."}}, "run_times": {"this_property": ["r²SCAN single point with band energies, 2 runs (12 atoms, 48 k-points): 17 s (bands at 46 k-points) and 19 s (bands at 48 k-points) on 4 vCPUs (Intel Xeon).", "r²SCAN single point with band energies, 2 runs (12 atoms, 48 k-points, bands at 320 k-points): 16 to 49 s each on 16 vCPUs.", "BoltzTraP2, band interpolation and Boltzmann transport (12 atoms, 2 bands, 58 irreducible k-points): 2 s on 4 vCPUs (AMD EPYC).", "Together these used 20 vCPU-minutes."]}}